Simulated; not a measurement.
{"formula": "InAl2P3", "space_group": "Cc", "property": "self-trapping of a carrier as a small polaron", "of": {"carrier": "electron"}, "method": {"name": "r²SCAN supercell at one k-point, searched from several distortions in PBEsol, with the carrier's self-interaction avoided by taking its energy from an orbital of the distorted, neutral cell and its forces from a run with a twentieth of it", "program": "VASP 6.6.1, with our DFT code for the permittivities", "known_error": "In 34 cases in oxides and halides, of which only three were free holes, it agreed with measurement on whether a carrier traps itself."}, "notes": ["A starting distortion around a single atom was calculated for In and Al, and for no other element.", "Only a few of the crystal's bonds and sites were distorted, so a trap elsewhere isn't ruled out.", "The remaining notes are on the crystal's structure and ground state.", "The gap in r²SCAN is typically 20 to 30% too narrow, by our tests."], "structure": {"cell": {"a": 6.87, "b": 11.917, "c": 6.865, "beta": 109.34}, "sites": [["In", "4a", 0, 0.0863, 0], ["Al", "4a", 0.0002, 0.4172, 1], ["Al", "4a", 0.0007, 0.2535, 0.5006], ["P", "4a", 0.1067, 0.4179, 0.3672], ["P", "4a", 0.1331, 0.2609, 0.869], ["P", "4a", 0.137, 0.093, 0.3906]], "relaxed_in": "r²SCAN", "starting_structure": "a calculated one from the Alexandria database"}, "values": {"trapping_energy_eV": 0.0}, "ground_state": {"method": "r²SCAN", "program": "our DFT code", "energy_above_hull_meV_per_atom": 3, "magnetic_order": "none"}, "notes_on_the_results": {"notes": ["The supercell has 48 atoms, and its images lie 10.5 Å apart. In that cell, at one mean-value k-point, away from Γ, VASP relaxed four starting distortions with PBEsol, in which none bound the electron, and then the likeliest of them with r²SCAN. In r²SCAN, at that k-point, the undistorted cell's lowest empty orbital is 46% on In, 31% on P and 22% on Al, counting only what lies within spheres about the atoms, which would miss much of it if it is s-like.", "No self-trapped electron was found. From the likeliest starting structure it spread too far to count as localised in both functionals, even when the forces that it exerts on the atoms were artificially increased. So the trapping energy is given as 0. A large polaron, wider than the cell, isn't ruled out."]}, "run_times": {"this_property": ["Our DFT code, r²SCAN single point (12 atoms, 36 k-points): 9 s on 4 vCPUs (Intel Xeon 6975P-C).", "Our DFT code, r²SCAN DFPT Γ-point phonons, permittivity and Born charges with their ground state (12 atoms, 4×4×4 k-mesh, 6×6×6 k-mesh for the density and further k-points of its own for the field's response): 7 s on one H100 GPU.", "pydefect, finite-size charge corrections: 3 s on 4 vCPUs (AMD EPYC)."]}}